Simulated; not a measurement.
{"material": "amorphous Hf₀.₈P₀.₂O₂.₁ on GaN", "family": "amorphous insulators on GaN and silicon carbide", "design": {"channel": "GaN", "host": "Hf", "guest": "P", "share": 0.2, "nitrogen": 0}, "what": "one cell of amorphous Hf₀.₈P₀.₂O₂.₁", "formula": "Hf24O63P6", "method": "Quenched from the melt with the learned potential PET-MAD, which also gave the vibrations, and relaxed with its cell in r²SCAN (our DFT code). The gap with vibrations is from one snapshot, so its difference from the gap at rest is noisy. A gap is at Γ. It passes over one filled level for every 20 anions, and up to as many empty ones that are spread over fewer than ten atoms. The optical permittivity is from r²SCAN in VASP.", "check_against_measurements": {"summary": "Barriers for holes were compared with 18 photoemission values from three groups, mostly of simple oxides on GaN. A change of insulator within one group's values was 0.63 eV off, against 1.03 eV for predicting no change, but among the metal oxides alone it was hardly better than predicting no change. Barriers for electrons failed the same check (1.6 eV off, no better than no change), and oxynitrides, the interface's own dipole and the other properties are unchecked.", "properties": {"barrier for holes": {"bar": "missed, with an error in a change of 0.63 eV, where 0.5 was allowed and predicting no change gives 1.03", "least_change_taken_as_resolved": "0.65 eV"}}, "failed": {"barrier for electrons": "an error in a change of 1.63 eV, against a bar of 0.50 and 1.60 for predicting no change"}}, "known_limit": "Against 12 measured cases on GaN and SiC, ten of this method's conduction edges were within about 0.8 eV, as often high as low. MgO's was about 3 eV too low, and that of an oxide of Al and Ti 1.5 eV too high. So a change in the barrier for electrons between insulators was no better than predicting none.", "caveats": ["By our own rule, a cell is partly crystallised if its cations' strongest Bragg peak is over half a perfect crystal's. Glassy ones have 0.15 to 0.4 of it, and some lie between.", "The hybrid's gaps of these glasses can miss those of real films by about 2 eV either way. Silica's is 9.9 eV against a measured 8.9 (Afanas'ev and Stesmans, 2000), and MgO's barriers on GaN are 2.3 eV for holes and 0.1 for electrons, against a measured 1.2 and 2.8 (Supardan and colleagues, 2019)."], "quench_ps": 13.8, "partly_crystallised": false, "density_g_cm3": 6.877, "optical_permittivity_zz": 3.48, "gap_ev": {"r2scan": 5.021, "hse06": 6.001, "dielectric_dependent_pbe0": 7.144, "dielectric_dependent_pbe0_with_vibrations": 6.968}, "cations": {"Hf": {"anions_around": 6.125, "median_bond_angstrom": 2.104}, "P": {"anions_around": 4.0, "median_bond_angstrom": 1.534}}, "largest_force_left_ev_angstrom": 0.055, "structure_from_learned_potential": {"lattice_angstrom": [[11.006, 0.0, 0.0], [0.0, 11.006, 0.0], [0.0, 0.0, 11.006]], "sites_fractional": [["O", 0.0397, 0.8126, 0.623], ["O", 0.159, 0.0832, 0.2241], ["O", 0.3814, 0.095, 0.7202], ["Hf", 0.4101, 0.639, 0.5719], ["Hf", 0.0317, 0.7573, 0.9733], ["Hf", 0.678, 0.5701, 0.8254], ["O", 0.1207, 0.8161, 0.3302], ["O", 0.5451, 0.6117, 0.6962], ["Hf", 0.1373, 0.7307, 0.4834], ["O", 0.7769, 0.7795, 0.2962], ["O", 0.8406, 0.1594, 0.8521], ["P", 0.4797, 0.2809, 0.2873], ["Hf", 0.1567, 0.5256, 0.7925], ["Hf", 0.3337, 0.5086, 0.3044], ["O", 0.4825, 0.0045, 0.9038], ["O", 0.1447, 0.2365, 0.7136], ["O", 0.0628, 0.2932, 0.407], ["Hf", 0.8552, 0.535, 0.6166], ["O", 0.0067, 0.5969, 0.495], ["O", 0.2598, 0.5983, 0.4459], ["Hf", 0.9057, 0.0213, 0.9684], ["O", 0.5489, 0.3802, 0.2209], ["O", 0.7328, 0.5472, 0.9938], ["O", 0.0712, 0.2864, 0.1449], ["O", 0.4104, 0.7293, 0.9684], ["O", 0.1988, 0.7443, 0.0687], ["O", 0.0738, 0.9305, 0.0354], ["Hf", 0.977, 0.1652, 0.263], ["O", 0.0519, 0.1357, 0.9071], ["O", 0.8248, 0.2566, 0.2542], ["O", 0.8824, 0.8028, 0.0739], ["O", 0.7315, 0.1683, 0.5168], ["O", 0.8052, 0.6654, 0.7392], ["O", 0.99, 0.5966, 0.0513], ["O", 0.7274, 0.9679, 0.995], ["Hf", 0.663, 0.7836, 0.6564], ["Hf", 0.2149, 0.1113, 0.8219], ["Hf", 0.7473, 0.9176, 0.1848], ["O", 0.2235, 0.0585, 0.5369], ["O", 0.5298, 0.0674, 0.5013], ["O", 0.6586, 0.7621, 0.1017], ["P", 0.3139, 0.6635, 0.0399], ["O", 0.3626, 0.621, 0.1625], ["Hf", 0.9832, 0.2827, 0.8011], ["P", 0.0376, 0.909, 0.7209], ["O", 0.9529, 0.8821, 0.8337], ["O", 0.892, 0.485, 0.2312], ["O", 0.3495, 0.9024, 0.1466], ["O", 0.4943, 0.7827, 0.2839], ["O", 0.9213, 0.235, 0.6354], ["O", 0.2825, 0.3911, 0.1507], ["Hf", 0.7871, 0.104, 0.6809], ["Hf", 0.2538, 0.2142, 0.1329], ["O", 0.1391, 0.5213, 0.2681], ["O", 0.0942, 0.6841, 0.8229], ["O", 0.9795, 0.0698, 0.4127], ["O", 0.7539, 0.4366, 0.7317], ["O", 0.8931, 0.0412, 0.1523], ["O", 0.2914, 0.5505, 0.6826], ["O", 0.7592, 0.9327, 0.6479], ["O", 0.8252, 0.4328, 0.4575], ["Hf", 0.1083, 0.4569, 0.0908], ["O", 0.5347, 0.7829, 0.5192], ["O", 0.6825, 0.565, 0.2563], ["Hf", 0.0684, 0.1574, 0.5378], ["O", 0.4221, 0.1823, 0.2109], ["O", 0.0906, 0.3929, 0.9155], ["O", 0.006, 0.4597, 0.7067], ["O", 0.3875, 0.9667, 0.3529], ["O", 0.5554, 0.966, 0.1716], ["O", 0.2969, 0.7986, 0.5606], ["P", 0.4507, 0.9063, 0.2444], ["O", 0.5951, 0.2302, 0.3614], ["Hf", 0.8049, 0.637, 0.1296], ["O", 0.3844, 0.3362, 0.3719], ["P", 0.6407, 0.1083, 0.4334], ["O", 0.9856, 0.0275, 0.6678], ["O", 0.5039, 0.9197, 0.6931], ["O", 0.6337, 0.7665, 0.8433], ["O", 0.2916, 0.17, 0.9693], ["Hf", 0.7317, 0.3959, 0.3049], ["Hf", 0.1716, 0.9077, 0.1863], ["P", 0.5011, 0.0378, 0.7711], ["Hf", 0.5694, 0.8537, 0.9792], ["O", 0.611, 0.1181, 0.7494], ["Hf", 0.3758, 0.9659, 0.5414], ["O", 0.6976, 0.0209, 0.3458], ["O", 0.7383, 0.663, 0.5244], ["O", 0.2527, 0.5548, 0.9725], ["O", 0.4847, 0.5652, 0.4162], ["Hf", 0.6316, 0.693, 0.3776], ["O", 0.1649, 0.9368, 0.7738], ["Hf", 0.002, 0.4616, 0.3737]]}, "structure_after_r2scan": {"lattice_angstrom": [[10.595, 0.079, 0.121], [0.079, 11.249, 0.063], [0.121, 0.063, 11.099]], "sites_fractional": [["O", 0.0392, 0.8187, 0.6222], ["O", 0.16, 0.0807, 0.2164], ["O", 0.3802, 0.0975, 0.7058], ["Hf", 0.4049, 0.6393, 0.5707], ["Hf", 0.0413, 0.7617, 0.9727], ["Hf", 0.6662, 0.5812, 0.8303], ["O", 0.113, 0.8162, 0.3223], ["O", 0.537, 0.6295, 0.7008], ["Hf", 0.1288, 0.7328, 0.4765], ["O", 0.7798, 0.7799, 0.2925], ["O", 0.8404, 0.1523, 0.8514], ["P", 0.4722, 0.2815, 0.2984], ["Hf", 0.1529, 0.5242, 0.7986], ["Hf", 0.3407, 0.5069, 0.3026], ["O", 0.4526, 0.9922, 0.8904], ["O", 0.1505, 0.2281, 0.7217], ["O", 0.0705, 0.2986, 0.4109], ["Hf", 0.849, 0.5306, 0.6212], ["O", 0.0069, 0.5941, 0.4987], ["O", 0.2615, 0.6061, 0.4378], ["Hf", 0.9076, 0.019, 0.969], ["O", 0.5359, 0.3868, 0.2339], ["O", 0.7283, 0.56, 0.9956], ["O", 0.0672, 0.2848, 0.1495], ["O", 0.4211, 0.7134, 0.9609], ["O", 0.2082, 0.7397, 0.0723], ["O", 0.0893, 0.9293, 0.0331], ["Hf", 0.9733, 0.1617, 0.2638], ["O", 0.0552, 0.134, 0.9167], ["O", 0.8224, 0.2629, 0.2508], ["O", 0.8841, 0.8138, 0.0674], ["O", 0.7174, 0.1641, 0.5274], ["O", 0.8034, 0.6631, 0.7384], ["O", 0.9902, 0.6068, 0.0526], ["O", 0.717, 0.9749, 0.0021], ["Hf", 0.6647, 0.786, 0.6535], ["Hf", 0.2238, 0.1055, 0.8318], ["Hf", 0.7508, 0.9206, 0.1864], ["O", 0.2247, 0.0573, 0.5279], ["O", 0.5281, 0.0466, 0.4672], ["O", 0.653, 0.7716, 0.1033], ["P", 0.3213, 0.6534, 0.0384], ["O", 0.3767, 0.6099, 0.157], ["Hf", 0.9851, 0.2781, 0.8062], ["P", 0.0433, 0.9116, 0.7191], ["O", 0.9566, 0.886, 0.8342], ["O", 0.9046, 0.4816, 0.2268], ["O", 0.3725, 0.8943, 0.1291], ["O", 0.4906, 0.7735, 0.2867], ["O", 0.9194, 0.2375, 0.6404], ["O", 0.2809, 0.3894, 0.1509], ["Hf", 0.7917, 0.0977, 0.6812], ["Hf", 0.2534, 0.2181, 0.1301], ["O", 0.1438, 0.523, 0.2684], ["O", 0.0927, 0.682, 0.8221], ["O", 0.978, 0.0823, 0.421], ["O", 0.7334, 0.446, 0.7356], ["O", 0.8976, 0.043, 0.1499], ["O", 0.2867, 0.545, 0.6794], ["O", 0.7636, 0.9313, 0.6414], ["O", 0.821, 0.4353, 0.4559], ["Hf", 0.0952, 0.456, 0.0988], ["O", 0.5332, 0.7832, 0.515], ["O", 0.6862, 0.568, 0.2534], ["Hf", 0.0735, 0.1661, 0.5391], ["O", 0.4201, 0.1849, 0.2214], ["O", 0.0798, 0.3935, 0.9236], ["O", 0.0022, 0.4547, 0.7122], ["O", 0.3523, 0.9435, 0.3401], ["O", 0.5615, 0.9722, 0.2101], ["O", 0.2886, 0.7953, 0.5581], ["P", 0.4503, 0.8958, 0.247], ["O", 0.5946, 0.2326, 0.3655], ["Hf", 0.8041, 0.6461, 0.1259], ["O", 0.3719, 0.3347, 0.3831], ["P", 0.6471, 0.1079, 0.4268], ["O", 0.9907, 0.0305, 0.6695], ["O", 0.5018, 0.9188, 0.6824], ["O", 0.6374, 0.7802, 0.8424], ["O", 0.3018, 0.1813, 0.9674], ["Hf", 0.7309, 0.4011, 0.3041], ["Hf", 0.1847, 0.908, 0.1858], ["P", 0.4931, 0.031, 0.7626], ["Hf", 0.5639, 0.858, 0.9784], ["O", 0.6112, 0.1036, 0.7581], ["Hf", 0.3722, 0.9555, 0.5327], ["O", 0.7323, 0.0407, 0.3413], ["O", 0.7428, 0.6642, 0.525], ["O", 0.2528, 0.5509, 0.9744], ["O", 0.4937, 0.5601, 0.4228], ["Hf", 0.6356, 0.6899, 0.3802], ["O", 0.1752, 0.9355, 0.7689], ["Hf", 0.0065, 0.4621, 0.3783]]}, "run_times": ["r²SCAN and HSE06 on the channel's crystal in our DFT code (4 atoms): 11 s on 16 vCPUs (Intel Xeon).", "melt, quench and vibrations of the glass with PET-MAD, 6 runs (93 atoms): 1,009 to 1,897 s each on 4 vCPUs (AMD EPYC, Intel Xeon).", "r²SCAN relaxation of the glass in our DFT code, 6 runs (93 atoms): 113 to 845 s each on 16 vCPUs (AMD EPYC).", "levels of the glass in our DFT code, once with HSE06 and twice with dielectric-dependent PBE0, 6 runs (93 atoms): 370 to 1,429 s each on 16 vCPUs (AMD EPYC, Intel Xeon).", "melt and quench of the insulator on the channel with PET-MAD, 10 runs (270 atoms): 694 to 1,457 s each on 16 vCPUs (AMD EPYC, Intel Xeon).", "r²SCAN relaxation of the stack in our DFT code, 10 runs (360 atoms): 513 to 949 s each on 16 vCPUs (Intel Xeon)."]}